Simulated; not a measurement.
{"formula": "KCr2O4", "space_group": "P2/m", "property": "relaxed structure and formation energy", "method": {"name": "r²SCAN+U (U = 1 eV on Cr)", "program": "dft", "known_error": "On oxides and halides with a U in our tests, it missed measured formation enthalpies by 0.03 eV per atom and volumes by 1% on average. Its competing phases and elements may have used any of our builds. Put on one zero, their energies agreed within 0.13 meV per atom in nine of ten, but about one magnetic run in fifty ended in another state."}, "notes": ["A learned potential took the relaxation's first steps, and DFT finished it. No distortion of lower symmetry was looked for, except any that an order of spins or orbitals brings, so the crystal may be unstable against one.", "The hull is built from a list of measured and predicted phases of these elements, in the same method. Most of those were relaxed by a learned potential and then loosely by DFT, which in a few left the potential's cell as it was.", "The energies of the metals with a U, and of O₂, F₂ and Cl₂, each have a shift that is fitted to measured formation enthalpies.", "The states at the Fermi level are averaged over about 0.1 eV.", "A label such as Cr1 counts that element's sites, in the structure's order.", "The formation energy is relative to bcc K, Cr's fitted energy and O₂'s fitted energy.", "r²SCAN+U can choose the wrong magnetic order, or give one to a crystal that really has none."], "caution": "Some of these results are doubtful; see the notes after them.", "structure": {"cell": {"a": 5.015, "b": 2.965, "c": 6.444, "beta": 105.6}, "sites": [["K", "1a", 0, 0, 0], ["Cr", "1f", 0, 0.5, 0.5], ["Cr", "1g", 0.5, 0, 0.5], ["O", "2m", 0.2191, 0, 0.6562], ["O", "2n", 0.2785, 0.5, 0.3395]], "relaxed_in": "r²SCAN+U (U = 1 eV on Cr)", "before_relaxation": {"source": "a guess, made by putting other elements into another crystal's structure, and relaxing or resizing it with learned potentials", "space_group": "P-1", "cell": {"a": 2.959, "b": 4.998, "c": 6.475, "alpha": 104.99, "beta": 90.94, "gamma": 90.15}, "sites": [["K", "1a", 0, 0, 0], ["Cr", "1f", 0.5, 0, 0.5], ["Cr", "1g", 0, 0.5, 0.5], ["O", "2i", 0.0061, 0.2172, 0.6559], ["O", "2i", 0.4953, 0.2802, 0.341]]}}, "values": {"formation_energy_eV_per_atom": -2.164, "energy_above_hull_meV_per_atom": 77, "band_gap_eV": 0.0, "states_at_fermi_level_per_eV_per_atom": 0.41, "unenhanced_sommerfeld_coefficient_mJ_per_K2_per_mol_of_atoms": 0.96, "density_g_per_cm3": 3.73, "volume_Å3_per_atom": 13.19, "magnetic_order": "ferromagnetic", "kind_of_order_is_decided_in_this_method": false, "net_moment_μB_per_formula_unit": 5.0, "dimensions_of_bonding": 3, "is_polar": false, "nearest_neighbours_Å": {"Cr–O": 1.94, "K–O": 2.7}, "neighbours": {"K": "6 O (4 at 2.70 and 2 at 2.72 Å)", "Cr1": "6 O (2 at 1.95 and 4 at 1.96 Å) [CrO₆ octahedron, angles 81 to 99°]", "Cr2": "6 O (2 at 1.94 and 4 at 1.97 Å) [CrO₆ octahedron, angles 82 to 98°]", "O1": "3 Cr (1 at 1.94 and 2 at 1.96 Å) and 1 K at 2.72 Å", "O2": "3 Cr (1 at 1.95 and 2 at 1.97 Å) and 2 K at 2.70 Å"}, "shortest_distances_of_other_pairs_Å": {"Cr–Cr": 2.91, "K–K": 2.97, "K–Cr": 3.51}, "lowest_mixture_of_other_formulas": [{"formula": "KCr3O5", "space_group": "C2/m", "share_of_atoms": 0.429, "formation_energy_eV_per_atom": -2.288, "structure_is_by_analogy": true}, {"formula": "K2CrO4", "space_group": "Pnma", "share_of_atoms": 0.333, "formation_energy_eV_per_atom": -2.085, "structure_is_from": "the Materials Project"}, {"formula": "Cr2O3", "space_group": "R-3c", "share_of_atoms": 0.238, "formation_energy_eV_per_atom": -2.375, "structure_is_from": "the Materials Project"}], "energy_above_that_mixture_meV_per_atom": 77}, "notes_on_the_results": {"notes": ["The crystal's relaxation began in space group P-1 with 7 atoms in the primitive cell, and ended within 0.03 Å of the higher symmetry of space group P2/m.", "Through its 6 O, each Cr shares edges with 6 Cr. That count leaves out K.", "Learned potentials relaxed some other structures of this formula and put them higher, and DFT didn't calculate them, so one may still be lower.", "The magnetic order is undecided, since the lowest states are too close to rank with confidence.", "Occupations of the d shells' natural orbitals, out of 1 for each spin, with U = 1 eV on Cr: Cr1, majority 0.96 × 2, 0.72, 0.38, 0.37 and minority 0.28 × 2, 0.11 × 3; Cr2, majority 0.97, 0.96, 0.75, 0.37, 0.36 and minority 0.28, 0.27, 0.11 × 2, 0.10.", "The electrons with a U may settle in several states, and this is the lowest that a search found in this cell.", "The crystal comes out as a metal with its U, which suits insulators: a U favours moments, and an order of charges or orbitals that would open a gap can be missed."]}, "run_times": {"relaxation_and_ground_state": ["The learned potential PET-OMat, first guess at the structure, which DFT may not use (7 atoms): 11 s on 4 vCPUs (AMD EPYC).", "r²SCAN+U single point, 19 runs (7 atoms): from 8 s (60 k-points, spin-polarised, light settings) to 48 s (288 k-points, spin-polarised, light settings) on 4 vCPUs (Intel Xeon), summing to 6.3 min.", "r²SCAN+U single point, 12 runs (spin-polarised): from 8 s (14 atoms, 144 k-points, light settings) to 72 s (7 atoms, 960 k-points) on 16 vCPUs, summing to 4.4 min.", "r²SCAN+U search for the lowest filling of the orbitals, 2 runs (7 atoms, 30 k-points, spin-polarised, light settings): 9 to 53 s each on 4 vCPUs (Intel Xeon).", "r²SCAN+U relaxation, 4 runs (spin-polarised): from 25 s (14 atoms, 480 k-points, 2 steps) to 83 s (14 atoms, 216 k-points, 6 steps) on 16 vCPUs, summing to 3.2 min.", "r²SCAN+U single point with band energies, 3 runs (7 atoms, 960 k-points, spin-polarised): from 14 s (bands at 621 k-points) to 15 s (bands at 20 k-points) on 16 vCPUs, summing to 44 s.", "Together these used 2.7 vCPU-hours."]}}